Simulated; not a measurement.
{"title": "Selective deposition: a molecule's loss from a full layer of BuSH [butanethiol] on hydroxylated wurtzite ZnO(0001), with 5.6 bridging OH per nm², by heat", "notation": "A star marks what is bound to the surface. Where an atom or a bond is called the face's, it may be the layer's.", "scope": "Only a few sorts of loss were searched, and “the by-product” is whatever leaves the layer. The molecule's going back as it came isn't among them. A step that takes a proton of the face's was tried only for a molecule with one nearby. No other isomer of what leaves was searched.", "series": [{"series": "Selective deposition: a molecule's loss from a layer of BuSH [butanethiol] on each surface, by heat", "what_changes": "the surface"}, {"series": "Selective deposition: a molecule's loss from a layer of each inhibitor on hydroxylated wurtzite ZnO(0001), with 5.6 bridging OH per nm², by heat", "what_changes": "the inhibitor"}], "method": {"slab": "The slab was cut from the bulk crystal, with 4 bilayers, of which the lowest 2 are held. It has one OH for every two top Zn, at places that were sought with the learned potential PET-MAD and ranked in r²SCAN+rVV10. Its back has H on half of the O, which fills its bands. Its pattern was then repeated in a wider cell. It carries a layer of C₄H₉S from BuSH, held by S–Zn bonds, in place of some of the face's OH (BuSH + OH* → C₄H₉S* + H₂O), with 8 in the cell, or 5.5 per nm². Learned potentials proposed that packing, and it's full by our own criterion. For each sort of loss up to three molecules were tried, from the half that the potential finds better held (or the nearest pairs, for a disulfide), and the easiest is given. A weaker one may go sooner, and the last ones later. For this record DFT relaxed all but the 72 held atoms of the slab's 248 (Zn₆₄C₃₂H₈₀S₈O₆₄), in a periodic cell of 12.90 by 12.90 Å at 120° (1.44 nm²) that is 32.5 Å high.", "dft": "Plane-wave PAW DFT, with a cutoff of 540 eV (around which the plane waves fade out), the Γ point alone, Gaussian smearing of 0.01 eV and a dipole correction. Each gas is one molecule in a box, at the same cutoff. Structures were converged on r²SCAN+rVV10's own forces, to 0.03 eV/Å unless a doubt says otherwise, by our optimiser, in which a learned potential only chooses the next point. Each energy is then a single point with a search for lower electronic states, magnetic ones included. The values in HSE06-D3(BJ), optB88-vdW, rev-vdW-DF2 and ωB97M-V are such single points on r²SCAN+rVV10's structures, and not those methods' own minima or saddles.", "search_for_reactions": "The sorts of reaction were chosen by rule, from the molecule's groups and the face's sites. Each was searched with the potential PET-MAD (PET-MAD-S 1.6, learned from r²SCAN without spin), with D3(BJ) added, from many conformers at a few sites of each kind, by climbing from half-made bonds and by driving them. DFT followed the likeliest paths of the likeliest sorts, going by their tops and by how firmly their products are held. A product is its own path's, and a lower one may lie at another site. A saddle has a negative curvature in DFT, and was followed down on both sides. No barrier was searched for between the layer and a path's own start. A lower path, or another reaction altogether, may exist.", "warnings": "The optimiser's points go through the program's interface for dynamics, which can warn of a trajectory's energy whenever the search jumps to an unrelated structure. A real change of electronic state at a given structure shows against its single point, and is then listed as a doubt.", "states": "All of these are r²SCAN+rVV10's, unless a key names another method. An atom's number is its place in the cell, and a bonded neighbour is any atom within about 1.3 times the sum of the covalent radii, which at a saddle can be a mere contact. Energies count from the surface before the step, with any arriving gas far away. An imaginary wavenumber is from DFT's curvature along a direction that the optimiser's model gave, so its size is a lower limit. A slab's gap and edges are those of the whole thin slab at its k-points, surface states and underside included, so they aren't the material's own. Where a molecule has no bound empty level, its LUMO is a state of its box. The dipole is the whole cell's, and is positive where its positive end is on top. Lists of vibrations hold the other atoms still, and so can give a smaller imaginary one. Positions are those of the molecule and the atoms that hold it, with the vacuum along +z."}, "known_errors": ["This method's transition states missed our check against measurements: r²SCAN+rVV10 put 18 of 19, mostly of small molecules on silicon and metals, lower against the gas than experiments do, and was off by 0.38 eV on average (76% of their mean size, or 3.7 decades in a rate at 250 °C), and rev-vdW-DF2 by 0.30 eV (59%). A second check judged r²SCAN+rVV10's mean errors by pass marks that we fixed beforehand. Its measurements are mostly of small molecules, and its desorptions mostly of weakly bound ones, near 200 K. The 55 free-energy barriers to desorption from metals were 22% off, mostly too high, which passes, but is no better than guessing one value for all (rev-vdW-DF2 was 30% off, mostly too low, and misses). Without Au and Ag r²SCAN+rVV10's error is 32%, which would miss. The 31 on bare oxides and graphite were 18% off, which passes (rev-vdW-DF2 was 29% off, and misses). The 20 prefactors of desorption were 1.5 decades off, mostly too high, which only just passes, but is no better than guessing one value for all. The 16 free-energy barriers to a first reaction on metals were 26% off, mostly too low, which misses (rev-vdW-DF2 was 26% off, mostly too low, and misses). The 14 free-energy barriers to a layer's decomposition on metals were 51% off, mostly too high, which misses, and is no better than guessing one value for all (rev-vdW-DF2 was 50% off, and misses). The worst was four times too high, in a perfect layer that left its fragments no free site, and 3 more layers gave no value. The 10 chances that a precursor reacts at a collision were 4.2 decades off, too high in 8, which misses, and is no better than guessing one value for all (rev-vdW-DF2 was 4.0 decades off, too high in 8, and misses). About half of those references are our estimates from the dose that saturates a face, whereas the calculation is for its best site. The 12 chances that H₂ or CH₄ reacts at a collision with a metal were 1.6 decades off, too high in 12, which passes (rev-vdW-DF2 was 1.0 decades off, too high in 10, and passes). The 43 full layers' densities were 27% off, which misses. On metals the outcome was right for 42 of 43 molecules that react on heating, and 18 of 27 that leave whole, which misses. Another 5 of its slowest cases hadn't ended. No rate was checked for a precursor of Mo, Ru or Hf, on a native oxide, or for any precursor on a layer.", "Outside the rates, energies are electronic ones, extrapolated to no smearing, with no zero-point, thermal or entropy terms and no spin–orbit coupling. They hold for this slab and coverage, and the slab's size wasn't varied for this case.", "The layer is one small, perfect patch, and its neighbours' rearranging adds noise to every energy. A molecule beside a gap, a step or an earlier loss may go much sooner. One that has made further bonds to the face or to its neighbours, which this layer leaves out, may go much later.", "These are calculated steps on ideal slabs, and no forecast of whether or where a film grows, even where the methods agree. A rule that we built on such steps called 22 of 50 published cases of selective deposition rightly (44%), where always saying “no selectivity” gets 25."], "doubts": ["The slab is undoped, so the field of the crystal's spontaneous polarisation isn't screened by carriers."], "reactions": [{"sort": "loss of an alkene", "equation": "C₄H₉S* → C₄H₈ + SH*", "reacting_bonds": {"where_the_path's_search_began": "with a hydrogen going to an S atom bonded to one C and two Zn, for the third molecule that was tried", "bonds_to_form": ["H203–S197"], "bonds_to_break": ["S197–C196", "C195–H203"]}, "outcome": "One saddle was found on the path.", "values": [{"quantity": "energy of the highest saddle, from the surface before it", "eV": {"r²SCAN+rVV10": 2.81, "HSE06-D3(BJ)": 2.94, "optB88-vdW": 2.75, "rev-vdW-DF2": 2.72, "ωB97M-V": 3.04}, "agreement": "The slab's 5 methods with dispersion agree on the sign, and span 0.32 eV, or 11% of r²SCAN+rVV10's value."}, {"quantity": "reaction energy with all the products on the surface, from the surface before it", "eV": {"r²SCAN+rVV10": 0.97, "HSE06-D3(BJ)": 1.03, "optB88-vdW": 0.88, "rev-vdW-DF2": 0.91, "ωB97M-V": 0.93}, "agreement": "The slab's 5 methods with dispersion agree on the sign, and span 0.15 eV, or 15% of r²SCAN+rVV10's value."}, {"quantity": "reaction energy with the by-product in the gas, from the surface before it", "eV": {"r²SCAN+rVV10": 1.39, "HSE06-D3(BJ)": 1.44, "optB88-vdW": 1.49, "rev-vdW-DF2": 1.3, "ωB97M-V": 1.44}, "agreement": "The slab's 5 methods with dispersion agree on the sign, and span 0.19 eV, or 14% of r²SCAN+rVV10's value."}, {"quantity": "desorption energy of the by-product, which includes the surface's relaxation afterwards, with no barrier searched for", "eV": {"r²SCAN+rVV10": 0.42, "HSE06-D3(BJ)": 0.41, "optB88-vdW": 0.6, "rev-vdW-DF2": 0.39, "ωB97M-V": 0.51}, "agreement": "The slab's 5 methods with dispersion agree on the sign, and span 0.21 eV, or 50% of r²SCAN+rVV10's value."}], "states": [{"state": "the path's start", "is": "a minimum", "energy_eV": 0.0, "lengths_Å": {"H203–S197": 2.89, "S197–C196": 1.84, "C195–H203": 1.1}}, {"state": "the saddle", "is": "a saddle", "energy_eV": 2.81, "lengths_Å": {"H203–S197": 1.98, "S197–C196": 2.74, "C195–H203": 1.28}, "angles_deg": {"C196–S197–H203": 34, "C195–H203–S197": 159}, "imaginary_wavenumber_per_cm": 1186, "bonded_neighbours_Å": {"C195": "H204 1.09, H203 1.28, C196 1.39, C194 1.50", "C196": "H205 1.09, H206 1.09, C195 1.39", "S197": "Zn132 2.36, Zn130 2.38", "H203": "C195 1.28"}, "bader_charges_e": {"C195": -0.12, "C196": -0.01, "S197": -0.94, "H203": 0.27}, "gap_eV": {"r²SCAN+rVV10": 1.61, "HSE06-D3(BJ)": 2.44}, "dipole_e_Å": 0.09}, {"state": "the path's end", "is": "a minimum", "energy_eV": 0.97, "lengths_Å": {"H203–S197": 1.35, "S197–C196": 3.63, "C195–H203": 3.79}, "bonded_neighbours_Å": {"C195": "H204 1.09, C196 1.33, C194 1.49", "C196": "H206 1.08, H205 1.09, C195 1.33", "S197": "H203 1.35, Zn132 2.41, Zn130 2.44", "H203": "S197 1.35"}, "bader_charges_e": {"C195": -0.04, "C196": -0.06, "S197": -0.48, "H203": -0.02}, "gap_eV": {"r²SCAN+rVV10": 1.69, "HSE06-D3(BJ)": 2.65}, "dipole_e_Å": -0.23}, {"state": "the surface after the step", "is": "a minimum", "lengths_Å": {"H203–S197": 1.35}, "bonded_neighbours_Å": {"S197": "H203 1.35, Zn132 2.42, Zn130 2.44", "H203": "S197 1.35"}, "bader_charges_e": {"S197": -0.48, "H203": -0.02}, "gap_eV": {"r²SCAN+rVV10": 1.69, "HSE06-D3(BJ)": 2.66}, "band_edges_from_the_vacuum_eV": {"r²SCAN+rVV10": {"highest_filled": -5.15, "lowest_empty": -3.46}, "HSE06-D3(BJ)": {"highest_filled": -5.8, "lowest_empty": -3.14}}, "dipole_e_Å": -0.28}, {"state": "the leaving gas", "is": "a molecule of C₄H₈", "bonded_neighbours_Å": {"C195": "H204 1.09, C196 1.33, C194 1.50", "C196": "H206 1.08, H205 1.08, C195 1.33"}, "bader_charges_e": {"C195": -0.03, "C196": -0.05}, "homo_lumo_gap_eV": {"r²SCAN+rVV10": 6.05, "HSE06-D3(BJ)": 6.51}}], "vibrations_at_its_top": {"method": "r²SCAN+rVV10, harmonic, with imaginary wavenumbers written as negative", "moving_atoms": "C4H9S", "zero_point_energy_less_the_reactants_eV": -0.21, "wavenumbers_per_cm": [3196, 3123, 3100, 3090, 3078, 3050, 3016, 2992, 1596, 1491, 1488, 1462, 1439, 1398, 1374, 1310, 1287, 1260, 1186, 1158, 1088, 1048, 1033, 983, 901, 845, 793, 649, 459, 318, 297, 287, 237, 196, 158, 125, 101, 94, 86, 76, 58, -1195]}, "positions_Å": {"the saddle": "Zn130 6.35 7.47 15.52; Zn132 4.83 10.03 15.47; C193 5.14 8.49 21.95; C194 6.30 9.10 21.18; C195 5.85 10.01 20.08; C196 6.62 10.25 18.94; S197 5.21 8.58 17.29; H198 4.50 9.26 22.39; H199 4.51 7.88 21.29; H200 5.49 7.85 22.76; H201 6.94 8.32 20.76; H202 6.93 9.68 21.87; H203 5.37 9.33 19.11; H204 5.07 10.73 20.30; H205 7.49 9.64 18.71; H206 6.36 11.05 18.26", "the surface after the step": "Zn130 6.38 7.49 15.49; Zn132 4.85 10.06 15.44; S197 5.35 8.67 17.36; H203 6.46 9.35 17.72"}}], "rates": {"about": "Rates are by transition-state theory, from each named method's energies on r²SCAN+rVV10's structures, with a value for each temperature. The spread is the range of the methods' logarithms. rev-vdW-DF2 and optB88-vdW are close kin, so their agreement shows little. Gases are ideal, with their translation, rigid rotation, symmetry number and spin. Calculated vibrations are r²SCAN+rVV10's harmonic ones, of the whole molecule and of the surface's light atoms that it engages. A small imaginary one counts as real, and any under 50 cm⁻¹ is raised to that. Every site is taken to cover 0.2 nm², to match the calculated one, to ignore its neighbours and to trap each molecule that strikes it while it's empty. Desorption follows from that by detailed balance. “At once” marks a constant over kT/h, about 10¹³ s⁻¹, where this theory fails and no spread is given. A reaction's rate is how fast an unreacted site is converted for good, if that were its only reaction. A layer's group that leaves as a molecule counts as lost only once it's in the gas. Tunnelling, other conformers and a weakly bound molecule's free gliding are left out, so the spread isn't the whole error. These are single steps on an ideal face, and not rates of growth.", "celsius": [150, 250, 350, 450], "reactions": [{"equation": "C₄H₉S* → C₄H₈ + SH*", "vibrations": "calculated", "over_its_transition_state": {"log10_prefactor_per_second_at_250_C": 14.1, "arrhenius_activation_energy_eV_at_250_C": {"r²SCAN+rVV10": 2.66, "rev-vdW-DF2": 2.57, "optB88-vdW": 2.6, "HSE06-D3(BJ)": 2.79, "ωB97M-V": 2.89}, "log10_rate_constant_per_second": {"r²SCAN+rVV10": [-17.6, -11.6, -7.4, -4.4], "rev-vdW-DF2": [-16.5, -10.7, -6.7, -3.8], "optB88-vdW": [-16.9, -11.0, -6.9, -4.0], "HSE06-D3(BJ)": [-19.1, -12.8, -8.5, -5.3], "ωB97M-V": [-20.3, -13.7, -9.2, -6.0], "spread": [3.8, 3.0, 2.5, 2.2]}}, "log10_reverse_rate_constant_per_second": {"r²SCAN+rVV10": [-9.3, -5.3, -2.5, -0.5], "rev-vdW-DF2": [-9.0, -5.0, -2.3, -0.3], "optB88-vdW": [-9.7, -5.6, -2.8, -0.7], "HSE06-D3(BJ)": [-10.1, -5.9, -3.1, -1.0], "ωB97M-V": [-12.5, -7.8, -4.7, -2.4], "spread": [3.5, 2.8, 2.4, 2.1]}, "desorption_of_its_by_product": {"log10_prefactor_per_second_at_250_C": 15.9, "arrhenius_activation_energy_eV_at_250_C": {"r²SCAN+rVV10": 0.31, "optB88-vdW": 0.49, "ωB97M-V": 0.4}, "log10_rate_constant_per_second": {"r²SCAN+rVV10": [12.2, 12.9, "at once", "at once"], "rev-vdW-DF2": [12.5, "at once", "at once", "at once"], "optB88-vdW": [10.0, 11.1, 11.9, 12.4], "HSE06-D3(BJ)": [12.3, "at once", "at once", "at once"], "ωB97M-V": [11.1, 12.1, 12.7, 13.1], "spread": [2.5, null, null, null]}}, "log10_rate_per_site_per_second": {"r²SCAN+rVV10": [-17.6, -11.6, -7.4, -4.4], "rev-vdW-DF2": [-16.5, -10.7, -6.7, -3.8], "optB88-vdW": [-16.9, -11.0, -6.9, -4.0], "HSE06-D3(BJ)": [-19.1, -12.8, -8.5, -5.3], "ωB97M-V": [-20.3, -13.7, -9.2, -6.0], "spread": [3.8, 3.0, 2.5, 2.2]}}]}, "run_times": ["r²SCAN+rVV10 relaxation, with the learned potential PET-MAD choosing the steps, 2 runs (236 to 248 atoms): 136 to 414 s each on 16 vCPUs (Intel Xeon).", "r²SCAN+rVV10 single point, with a search for lower electronic states, 5 runs (236 to 248 atoms): 229 to 1,072 s each on 16 vCPUs (Intel Xeon).", "search for the step's paths with the learned potential PET-MAD and D3(BJ) (248 atoms): 5,242 s on 32 vCPUs (Intel Xeon).", "r²SCAN+rVV10 search for saddles and their ends in the DFT code, with the learned potential PET-MAD choosing the steps (248 atoms): 9,764 s on 16 vCPUs (Intel Xeon).", "r²SCAN+rVV10 relaxation of a molecule in the DFT code, with the learned potential PET-MAD choosing the steps (12 atoms): 30 s on 8 vCPUs (AMD EPYC).", "r²SCAN+rVV10 single point of a molecule in the DFT code, with a search for lower electronic states (12 atoms): 50 s on 8 vCPUs (AMD EPYC).", "rev-vdW-DF2 single point of a molecule in the DFT code, with a search for lower electronic states (12 atoms): 20 s on 8 vCPUs (AMD EPYC).", "optB88-vdW single point of a molecule in the DFT code, with a search for lower electronic states (12 atoms): 22 s on 8 vCPUs (AMD EPYC).", "HSE06-D3(BJ) single point of a molecule in the DFT code, with a search for lower electronic states (12 atoms): 26 s on 8 vCPUs (AMD EPYC).", "ωB97M-V single point of a molecule in the DFT code, with a search for lower electronic states (12 atoms): 94 s on 8 vCPUs (AMD EPYC).", "rev-vdW-DF2 single point, with a search for lower electronic states (248 atoms): 133 s on 16 vCPUs (Intel Xeon).", "optB88-vdW single point, with a search for lower electronic states (248 atoms): 175 s on 16 vCPUs (Intel Xeon).", "HSE06-D3(BJ) single point, with a search for lower electronic states (248 atoms): 1,273 s on 16 vCPUs (Intel Xeon).", "ωB97M-V single point, with a search for lower electronic states (248 atoms): 1,931 s on 16 vCPUs (AMD EPYC).", "rev-vdW-DF2 single points on 3 structures in the DFT code, with a search for lower electronic states (248 atoms): 535 s on 16 vCPUs (Intel Xeon).", "optB88-vdW single points on 3 structures in the DFT code, with a search for lower electronic states (248 atoms): 758 s on 16 vCPUs (Intel Xeon).", "HSE06-D3(BJ) single points on 3 structures in the DFT code, with a search for lower electronic states (248 atoms): 2,803 s on 16 vCPUs (Intel Xeon).", "ωB97M-V single points on 3 structures in the DFT code, with a search for lower electronic states (248 atoms): 9,436 s on 16 vCPUs (Intel Xeon).", "r²SCAN+rVV10 force constants by finite differences in the DFT code, 4 runs (236 to 248 atoms): 794 to 4,048 s each on 16 vCPUs (Intel Xeon).", "r²SCAN+rVV10 force constants by finite differences in the DFT code (12 atoms): 308 s on 8 vCPUs (AMD EPYC)."]}